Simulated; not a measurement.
{"formula": "Sc8Ag2In", "space_group": "C2/m", "property": "plasma frequency and Fermi velocity", "method": {"name": "r²SCAN", "program": "The DFT code and BoltzTraP2 26.3.1", "known_error": "In our tests on 28 metals, its plasma frequencies missed the measured ones by 13% in the median and were mostly too high, most of all in the magnets Fe and FeSn, at 1.7 and 2.6 times the measured."}, "notes": ["BoltzTraP2 interpolated the bands from 2282 irreducible k-points. The sums over the Fermi surface are at 300 K, without spin–orbit coupling. The plasma frequency is Drude's, unscreened. All electrons are taken to have one mean free path λ, which isn't calculated. Correlations that make electrons heavier are left out.", "These are the figures of the magnetic order that is given, and can change much with that order."], "caution": "The crystal's structure or ground state is in some doubt; see the notes after the results.", "structure": {"cell": {"a": 15.74, "b": 4.728, "c": 7.425, "beta": 115.07}, "sites": [["Sc", "4i", 0.0979, 0, 0.467], ["Sc", "4i", 0.1832, 0, 0.9589], ["Sc", "4i", 0.3309, 0, 0.754], ["Sc", "4i", 0.4539, 0, 0.2549], ["Ag", "4i", 0.3038, 0, 0.3551], ["In", "2a", 0, 0, 0]], "relaxed_in": "r²SCAN", "starting_structure": "a calculated one from the Alexandria database"}, "values": {"plasma_frequency_eV": 1.37, "rms_fermi_velocity_1e5_m_per_s": 1.51, "resistivity_times_mean_free_path_1e-16_ohm_m2": 43.0, "lowest_plasma_frequency_eV": 1.13, "highest_plasma_frequency_eV": 1.67, "resistivity_times_mean_free_path_along_best_axis_1e-16_ohm_m2": 32.5, "resistivity_times_mean_free_path_along_worst_axis_1e-16_ohm_m2": 54.8}, "ground_state": {"method": "r²SCAN", "program": "dft", "energy_above_hull_meV_per_atom": 58, "magnetic_order": "antiferromagnetic", "kind_of_order_is_decided_in_this_method": false}, "notes_on_the_results": {"notes": ["The plasma frequency is 1.67 eV along b, 1.25 at 14° from a and 1.13 at 14° from the normal to the ab plane, with a root mean square of 1.37. On their own k-mesh, these sums have 0.72 states per eV and atom at the Fermi level.", "The resistivity times λ is 32.5 × 10⁻¹⁶ Ω m² along b, 48.2 at 11° from a and 54.8 at 11° from the normal to the ab plane, with a harmonic mean of 43.0.", "The remaining notes are on the crystal's structure and ground state.", "The magnetic order is undecided, since the lowest states are too close to rank with confidence. DFT often gives a metal weak moments that the real one lacks, so this one's may not be real."]}, "run_times": {"this_property": ["r²SCAN single point with band energies, 13 runs (22 atoms, 192 k-points, spin-polarised): from 96 s (bands at 50 k-points) to 4.3 min (bands at 320 k-points) on 16 vCPUs (AMD EPYC), summing to 46 min.", "BoltzTraP2, band interpolation and Boltzmann transport, 5 runs (22 atoms): from 4 s (28 bands, 50 irreducible k-points) to 37 s (30 bands, 2,282 irreducible k-points) on 4 vCPUs (AMD EPYC), summing to 62 s.", "Together these used 12 vCPU-hours."]}}